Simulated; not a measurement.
{"formula": "HfZrMn4", "space_group": "P6_3mc", "property": "magnetic moments under pressure", "method": {"name": "r²SCAN, from cells of slightly less and more volume with the shape and atoms relaxed, at 0 K", "program": "dft", "known_error": "In our tests of r²SCAN on three strongly magnetic metals, the net moment's fall with pressure was within 12% of the measured one in two of them, but three times too small in YFe₂, and in 29 crystals whose d ln m/d ln V was 1 or more, another meta-GGA found no magnetic order in half, and typically differed by a factor of two in the rest."}, "notes": ["r²SCAN can give V, Cr or Mn moments that are too large, or that the real metal lacks, and may then make it far too soft. In one test, on ten metals in which a third or more of the atoms were of those elements and had at least 1 μB, three bulk moduli were 24 to 43% below the measured ones, and the rest within 18%.", "The values leave out spin–orbit coupling.", "The remaining notes are on the crystal's structure and ground state.", "r²SCAN can give a metal moments that are too large, or that the real one lacks, and can choose the wrong order.", "r²SCAN's large moments on Mn made several metals' volumes over 5% too large in our tests."], "caution": "The crystal's structure or ground state is in some doubt; see the notes after the results.", "structure": {"cell": {"a": 5.196, "c": 8.325}, "sites": [["Hf", "2b", "1/3", "2/3", 0], ["Zr", "2b", "1/3", "2/3", 0.3628], ["Mn", "2a", 0, 0, 0.4322], ["Mn", "6c", 0.1709, 0.8291, 0.6813]], "relaxed_in": "r²SCAN", "starting_structure": "a calculated one, made by putting other elements into a structure from the Materials Project or the Crystallography Open Database and relaxing it with the learned potential PET-OMat"}, "values": {"log_moment_slope_with_log_volume": 1.3, "hydrostatic_bulk_modulus_GPa": 89.0}, "ground_state": {"method": "r²SCAN", "program": "dft", "energy_above_hull_meV_per_atom": 3, "magnetic_order": "antiferromagnetic"}, "notes_on_the_results": {"notes": ["With 2% less and more volume (steps of 0.02 in ln V), and the shape and atoms relaxed, in the same magnetic order, the pressure changes by +1.85 and −1.71 GPa, which is a bulk modulus of 89.0 GPa. Each 1% of volume changes a by 0.33% and c by 0.33%.", "The integral of the spin density's size, which is 2.45 μB per atom, changes by −2.67% when squeezed and by +2.54% when stretched, so d ln m/d ln V is 1.30.", "The remaining notes are on the crystal's structure and ground state.", "A non-collinear magnetic order, of which none was calculated, is likely to be lower.", "In its magnetic order, a distortion strains the crystal by up to 1.3% and shifts atoms by up to 0.07 Å, which is averaged out in the structure that is given."]}, "run_times": {"this_property": ["r²SCAN relaxation in a fixed cell, 6 runs (24 atoms, 224 k-points, spin-polarised): from 72 s (1 step) to 2.5 min (4 steps) on 16 vCPUs, summing to 12 min."]}}